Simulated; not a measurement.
{"formula": "ZrO2", "space_group": "P4_2/nmc", "property": "a dopant's or impurity's charge states, levels and formation energy", "of": {"defect": "Ta on Zr's site"}, "series": ["Guests on Zr's site in ZrO2 (P4_2/nmc)", "Ta on Zr's site in different crystals"], "results": {"r²SCAN": {"method": {"name": "r²SCAN supercell at one k-point, searched from several starting structures in PBEsol, corrected for its size, and set against HSE06's band edges", "program": "VASP 6.6.1 for the supercells and the alignment of the band edges, and our DFT code for the host's permittivities, gap in HSE06 and competing phases, with our own scripts for the search, the relaxations and the size correction", "known_error": "As it's run here, against 33 measured levels of 4d and 5d metals on a site (21 in Si or Ge), this method was 0.18 eV off on average, or 14% of the gap (35% at worst), and mostly too high, where guessing mid-gap is 26% off. Any that it didn't find in the gap (5) count as at its edge. That passed our mark. As it's run here, 16 levels of single donors were 0.12 eV from measured ones on average, or 39% of their mean depth. It gave no value for 4 more, which may be the harder ones. The tests of the method as it's run here weren't blind: the calculation, and our rules for which values count, were refined after results on those cases had been seen, though nothing was fitted to them. With earlier builds and no larger supercell, a blind test missed our pass mark on 20 donors, whose depths were 0.15 eV from measured ones on average (75% of the mean depth). Formation energies were checked only for 8 interstitial 3d metals in Si, and were 0.43 eV (16%) from measured ones on average, and mostly too low.", "formation_energies": "They are VASP's, and aren't shifted to our DFT code's, since no repeat in that code gave one. Only one of the host's elements is set by our DFT code's formation energy of the host. VASP's PAW files here are lighter, and on 247 binary compounds such files' formation energies differed from our DFT code's by 2% on average, but by up to 0.6 eV an ion in oxides."}, "values": {"stable_charges": null, "transition_levels": null, "formation_energy_with_fermi_level_at_valence_band_top_eV": null, "formation_energy_with_fermi_level_in_mid_gap_eV": null}}, "HSE06": {"method": {"name": "HSE06 supercell at one k-point, with the atoms relaxed from where r²SCAN left them after a search in PBEsol, and corrected for its size", "program": "Our DFT code, after the semilocal runs in VASP 6.6.1, with our own scripts for the search, the relaxations and the size correction", "known_error": "As it's run here, against 33 measured levels of 4d and 5d metals on a site (21 in Si or Ge), this method was 0.12 eV off on average, or 10% of the gap (32% at worst), and mostly too high, where guessing mid-gap is 26% off. Any that it didn't find in the gap (6) count as at its edge. That passed our mark. As it's run here, 19 levels of single donors were 0.10 eV from measured ones on average, or 32% of their mean depth. It gave no value for 1 more, which may be the harder ones. The tests of the method as it's run here weren't blind: the calculation, and our rules for which values count, were refined after results on those cases had been seen, though nothing was fitted to them. With an earlier build of VASP, no larger supercell and the atoms held, a blind test missed our pass mark on 20 donors, whose depths were 0.13 eV from measured ones on average (59% of the mean depth)."}, "values": {"stable_charges": null, "transition_levels": null}}, "DD-RSH-CAM": {"method": {"name": "DD-RSH-CAM supercell at one k-point, with the atoms relaxed from where r²SCAN left them after a search in PBEsol, and corrected for its size", "program": "Our DFT code, after the semilocal runs in VASP 6.6.1, with our own scripts for the search, the relaxations and the size correction", "known_error": "As it's run here, against 31 measured levels of 4d and 5d metals on a site (21 in Si or Ge), this method was 0.17 eV off on average, or 13% of the gap (32% at worst), and mostly too high, where guessing mid-gap is 25% off. Any that it didn't find in the gap (6) count as at its edge. That passed our mark. It gave no value for 2 more. As it's run here, 20 levels of single donors were 0.15 eV from measured ones on average, or 50% of their mean depth, and mostly too deep. The tests of the method as it's run here weren't blind: the calculation, and our rules for which values count, were refined after results on those cases had been seen, though nothing was fitted to them. With an earlier build of VASP, no larger supercell and the atoms held, a blind test missed our pass mark on 17 donors, whose depths were 0.19 eV from measured ones on average (79% of the mean depth)."}, "values": {"stable_charges": null, "transition_levels": null}}}, "explaining_quantities": {"about": "These are for the first supercell, and the charges that came out stable, except those whose energy is only an estimate. Each functional relaxes from the last one's structure, and stops once it's predicted to gain under 8 meV more (16 in r²SCAN, after its first step), so distances may be a few hundredths of an Å off its own minimum, or still the last one's. One k-point can split bonds that should be equal, by as much as 6% for a soft centre in a narrow gap, and so a splitting of that size doesn't show a real distortion. A guest's move off its site may be false too. Orbitals are Kohn–Sham ones at the supercell's one k-point, which misses the band edges, and count from that functional's own valence-band top with no correction for the cell's charge, so they aren't transition levels. The nearest atoms needn't all be bonded.", "host_band_edges_on_r²SCAN's_structure_with_the_mean_potentials_aligned": {"r²SCAN": {"valence_band_top_eV": 0.0, "conduction_band_bottom_eV": 4.59}, "HSE06": {"valence_band_top_eV": -0.72, "conduction_band_bottom_eV": 4.99}}, "r²SCAN": {"moments_and_shares": "within VASP's atomic spheres", "nearest_atoms_of_the_replaced_atom_Å": {"O": [2.08, 2.08, 2.08, 2.08, 2.39, 2.39, 2.39, 2.39]}, "by_charge": {"+1": {"is_settled": false, "no_atom_moved_in_this_functional": true, "nearest_atoms_Å": {"O": [1.95, 1.95, 1.95, 1.95, 2.4, 2.4, 2.4, 2.41]}, "guest_off_its_site_Å": 0.0, "largest_move_of_a_host_atom_Å": 0.13, "the_cell's_moment_μB": 0, "highest_filled_orbital": {"eV": -0.06, "percent_on_the_guest": 0}, "lowest_empty_orbital": {"eV": 4.49, "percent_on_the_guest": 72}}, "0": {"is_settled": false, "nearest_atoms_Å": {"O": [2.01, 2.01, 2.02, 2.02, 2.41, 2.42, 2.43, 2.49]}, "guest_off_its_site_Å": 0.02, "largest_move_of_a_host_atom_Å": 0.13, "percent_of_the_trapped_carrier_on_the_guest": 79}, "-2": {"is_settled": false, "nearest_atoms_Å": {"O": [2.05, 2.07, 2.08, 2.15, 2.16, 2.26, 2.32], "Zr": [3.29]}, "guest_off_its_site_Å": 0.34, "largest_move_of_a_host_atom_Å": 0.58, "the_cell's_moment_μB": 1, "moment_on_the_guest_μB": 0.68, "highest_filled_orbital": {"eV": 3.88, "percent_on_the_guest": 62}, "lowest_empty_orbital": {"eV": 4.46, "percent_on_the_guest": 9}}}}, "HSE06": {"moments_and_shares": "Hirshfeld's and Voronoi's, in our DFT code", "nearest_atoms_of_the_replaced_atom_Å": {"O": [2.07, 2.07, 2.07, 2.07, 2.4, 2.4, 2.4, 2.4]}, "by_charge": {"+1": {"is_settled": false, "nearest_atoms_Å": {"O": [1.93, 1.94, 1.94, 1.94, 2.41, 2.41, 2.42, 2.42]}, "guest_off_its_site_Å": 0.01, "largest_move_of_a_host_atom_Å": 0.14, "the_cell's_moment_μB": 0, "highest_filled_orbital": {"eV": -0.05, "percent_on_the_guest": 0}, "lowest_empty_orbital": {"eV": 5.74, "percent_on_the_guest": 24}}, "0": {"is_settled": false, "nearest_atoms_Å": {"O": [2.01, 2.01, 2.01, 2.02, 2.41, 2.45, 2.45, 2.46]}, "guest_off_its_site_Å": 0.01, "largest_move_of_a_host_atom_Å": 0.09, "the_cell's_moment_μB": 1, "moment_on_the_guest_μB": 0.75, "highest_filled_orbital": {"eV": 4.24, "percent_on_the_guest": 63}, "lowest_empty_orbital": {"eV": 5.79}}, "-2": {"is_settled": false, "nearest_atoms_Å": {"O": [2.06, 2.09, 2.1, 2.17, 2.19, 2.27, 2.37, 3.24]}, "guest_off_its_site_Å": 0.32, "largest_move_of_a_host_atom_Å": 0.53, "the_cell's_moment_μB": 1, "moment_on_the_guest_μB": 0.81, "highest_filled_orbital": {"eV": 4.07, "percent_on_the_guest": 52}, "lowest_empty_orbital": {"eV": 5.63, "percent_on_the_guest": 7}}, "-3": {"is_settled": false, "nearest_atoms_Å": {"O": [2.05, 2.06, 2.07, 2.21, 2.38, 2.39, 2.8], "Zr": [2.71]}, "guest_off_its_site_Å": 0.52, "largest_move_of_a_host_atom_Å": 0.59, "the_cell's_moment_μB": 0, "highest_filled_orbital": {"eV": 3.94, "percent_on_the_guest": 35}, "lowest_empty_orbital": {"eV": 5.91, "percent_on_the_guest": 0}}}}, "DD-RSH-CAM": {"moments_and_shares": "Hirshfeld's and Voronoi's, in our DFT code", "nearest_atoms_of_the_replaced_atom_Å": {"O": [2.06, 2.06, 2.06, 2.06, 2.41, 2.41, 2.41, 2.41]}, "by_charge": {"+1": {"is_settled": false, "nearest_atoms_Å": {"O": [1.93, 1.93, 1.93, 1.93, 2.42, 2.42, 2.43, 2.43]}, "guest_off_its_site_Å": 0.01, "largest_move_of_a_host_atom_Å": 0.14, "the_cell's_moment_μB": 0, "highest_filled_orbital": {"eV": -0.05, "percent_on_the_guest": 0}, "lowest_empty_orbital": {"eV": 6.68, "percent_on_the_guest": 25}}, "0": {"is_settled": false, "nearest_atoms_Å": {"O": [2.01, 2.01, 2.01, 2.02, 2.44, 2.45, 2.46, 2.51]}, "guest_off_its_site_Å": 0.01, "largest_move_of_a_host_atom_Å": 0.11, "the_cell's_moment_μB": 1, "moment_on_the_guest_μB": 0.76, "highest_filled_orbital": {"eV": 4.28, "percent_on_the_guest": 64}, "lowest_empty_orbital": {"eV": 6.7, "percent_on_the_guest": 16}}, "-2": {"is_settled": false, "nearest_atoms_Å": {"O": [2.06, 2.08, 2.1, 2.16, 2.2, 2.29, 2.4, 3.21]}, "guest_off_its_site_Å": 0.3, "largest_move_of_a_host_atom_Å": 0.51, "the_cell's_moment_μB": 1, "moment_on_the_guest_μB": 0.88, "highest_filled_orbital": {"eV": 4.38, "percent_on_the_guest": 11}, "lowest_empty_orbital": {"eV": 6.56, "percent_on_the_guest": 10}}, "-3": {"is_settled": false, "nearest_atoms_Å": {"O": [2.05, 2.05, 2.06, 2.2, 2.37, 2.44, 2.86], "Zr": [2.7]}, "guest_off_its_site_Å": 0.55, "largest_move_of_a_host_atom_Å": 0.59, "the_cell's_moment_μB": 0, "highest_filled_orbital": {"eV": 4.27, "percent_on_the_guest": 35}, "lowest_empty_orbital": {"eV": 6.84, "percent_on_the_guest": 0}}}}}, "structure": {"host": {"relaxed_in": "r²SCAN", "relaxed_by": "our DFT code", "origin_choice": 2, "cell": {"a": 3.601, "c": 5.227}, "sites": [["Zr", "2a", 0.75, 0.25, 0.75], ["O", "4d", 0.25, 0.25, 0.0532]], "starting_structure": "a calculated one from the Materials Project"}, "defect_in_r²SCAN": {"supercell_vectors_Å": [[3.601, 7.202, -5.227], [3.601, 7.202, 5.227], [7.202, -3.601, -5.227]], "the_16_nearest_atoms_from_the_guest_by_charge_Å": {"+1, not settled": [["O", -1.71, 0.0, -0.94], ["O", 0.0, 1.71, 0.94], ["O", 0.0, -1.71, 0.94], ["O", 1.71, 0.0, -0.94], ["O", -1.79, 0.0, 1.6], ["O", 0.0, 1.79, -1.6], ["O", 0.0, -1.79, -1.6], ["O", 1.8, 0.0, 1.6], ["Zr", -0.01, 3.61, -0.01], ["Zr", 0.01, -3.61, -0.01], ["Zr", -3.62, -0.01, 0.01], ["Zr", 3.61, 0.01, 0.01], ["Zr", 1.82, 1.79, 2.62], ["Zr", 1.79, -1.82, -2.62], ["Zr", -1.82, -1.8, 2.62], ["Zr", -1.8, 1.82, -2.62]], "0, not settled": [["O", -1.74, -0.06, -0.99], ["O", 1.75, 0.07, -0.99], ["O", 0.12, 1.74, 1.01], ["O", -0.05, -1.74, 1.03], ["O", 0.02, -1.85, -1.55], ["O", -0.01, 1.85, -1.56], ["O", -1.84, 0.03, 1.59], ["O", 1.9, -0.02, 1.6], ["Zr", -3.58, 0.0, 0.02], ["Zr", 0.01, 3.59, 0.01], ["Zr", 0.0, -3.59, 0.01], ["Zr", 3.6, 0.01, 0.03], ["Zr", -1.78, -1.8, -2.59], ["Zr", 1.79, 1.81, -2.58], ["Zr", -1.79, -1.79, 2.62], ["Zr", 1.8, -1.8, -2.61]], "-2, not settled": [["O", 1.96, -0.29, -0.54], ["O", 0.55, 1.5, 1.31], ["O", -1.76, -0.23, -1.08], ["O", 0.42, -1.7, 1.25], ["O", 0.39, 1.65, -1.34], ["O", -1.6, -0.02, 1.6], ["O", 0.16, -1.85, -1.39], ["Zr", 0.34, 3.27, 0.23], ["O", 2.56, -0.08, 2.07], ["Zr", -1.48, 1.75, -2.4], ["Zr", -3.33, 0.25, 0.23], ["Zr", -1.32, -1.72, 2.8], ["Zr", 2.04, -1.76, -2.34], ["Zr", 0.29, -3.56, 0.1], ["Zr", -1.57, -1.84, -2.63], ["Zr", -1.53, 1.79, 2.77]]}}}, "notes": {"on all the methods": ["Charges from +1 to −3 were calculated, in a supercell of 60 atoms whose images lie 9.6 Å apart. There, at one mean-value k-point, away from Γ, VASP relaxed 23 defect structures with PBEsol, and then, with r²SCAN, the best at each charge that the defect held. A relaxation stops, often at its first step in the second functional, once it is predicted to gain under 4 meV more in the first or 8 meV in the second (16 after its first step), and that gain is counted. One that runs out of steps may have up to 50 meV left. The size correction (after Kumagai and Oba) uses a static permittivity of 18 to 76 by axis.", "Only the nearest neighbours are listed, so longer bonds may be left out.", "Every value leaves out spin–orbit coupling, which in r²SCAN hardly changes the host's gap. It is strong in the 5d shell of Ta, so any level or spin that involves that shell is less sure.", "The host was relaxed with its symmetry kept. On a coarser k-mesh that both codes took, VASP's gap with the supercell's PAW files differs from our DFT code's in HSE06 by +0.002 eV (+0.0%), and in DD-RSH-CAM by +0.007 eV (+0.1%).", "DD-RSH-CAM's share of exact exchange comes from the electronic permittivity in r²SCAN, and wasn't made self-consistent. Fitted to the screening in the random-phase approximation on r²SCAN's bands, its inverse range is 1.49 Å⁻¹.", "The search can miss a lower structure. In the quickest 59 settled defects of a random sample, twelve further random starting structures at each charge that they held lowered the least energy at some Fermi level by over 0.1 eV in 8, in r²SCAN's first supercell, and by up to 1.3 eV (26% of that gap). This record's search had no such random structures.", "To scale any error here, 0.1 eV is 1.8% of this crystal's gap in HSE06. The tests and other runs of ours that the methods' notes cite mostly used earlier builds of the programs."], "on r²SCAN": ["The band edges are HSE06's, by our DFT code, 5.7 eV apart, with the top placed by VASP. Aligned by the mean electrostatic potential, HSE06's valence-band top lies 0.72 eV below r²SCAN's, and its conduction-band bottom 0.40 eV above r²SCAN's, whose gap is 4.59 eV with the supercell's settings. Unless it is said below, a deep level stays put while those edges move, so its depth changes by that edge's shift.", "The defect's levels aren't settled, since at a charge of −3 a rearrangement reached the far half of the cell. Started from the same rearrangement, the perfect supercell gains nothing that matters in PBEsol, so the rearrangement is the defect's own, and reaches too far for this cell.", "The study goes on without counting those runs of the defect, so none of the numbers below is settled. As the Fermi level rises through the gap, the defect's charge goes from +1 to 0, then −2. (+1/0) lies 4.70 eV above the valence-band top and 1.01 eV below the conduction-band bottom: its electron traps itself on a single Ta (one with 8 O neighbours). That comes from the closed shell's own orbital, counted from the band edge, which avoids the self-interaction that spreads such a carrier. This level moves with that edge, so HSE06's shift is no part of its depth. (0/−2) isn't settled: it comes out 5.32 eV above the valence-band top and 0.39 eV below the conduction-band bottom, but would move towards the trapped electron's level by as much as that one is too deep, divided by its change of charge. The crossing (+1/−2) doesn't depend on that, and lies 5.11 eV above the valence-band top. A missing state could only deepen the donor level.", "At a charge of +1, it has 8 O at 1.95 to 2.41 Å, where Zr had 8 O at 2.07 to 2.40 Å. At a charge of −2, with one unpaired electron and 75% of the atoms' spin on one Ta, it has 7 O at 2.05 to 2.32 Å, where Zr had 8 O at 2.07 to 2.40 Å (of which 1 O is now 3.29 Å away), and lies 0.3 Å off the site. At a charge of 0 the defect has the trapped electron. 79% of its orbital is on one Ta. The Ta's 8 bonds to O, of 1.95 to 2.41 Å, lengthen by between 0.01 and 0.08 Å.", "Formation energy, not settled: −1.07 eV with the Fermi level in mid-gap (−3.92 eV at the valence-band top and −0.01 eV at the conduction-band bottom), under the conditions of growth that favour the defect most, with chemical potentials, counted from the elements at 0 K, of −0.09 eV for Ta and −2.58 eV for Zr, in equilibrium with solid Ta₄O₅ (structure by analogy) and solid Ta₂O₅ (structure by analogy). Where the energy is below zero, the defect would form until it had moved the Fermi level.", "At a charge of 0 the defect can capture a hole from the valence-band top, which frees 4.70 eV. Its luminescence isn't settled, since its levels aren't, so these numbers are only for information. The atoms then move, by 1.7 amu^½ Å in mass-weighted distance, and give 0.95 eV to phonons, so the emission peaks at 3.75 eV. Of that relaxation, 0.42 eV is the correction for the cell's size, mostly for the ions' polarisation beyond it. The motion and its forces are only those within the cell. By the forces that set off that motion, the phonons' mean energy is 75 meV, and so the Huang–Rhys factor is 13. That makes the band 0.63 eV wide at half its height in the cold, and 0.66 eV at 300 K. The two states' parabolas cross 3.7 eV up, which is the classical barrier to capture without light. Any error in HSE06's gap passes into these energies.", "At a charge of −2 and −3 at least one starting structure didn't settle, or moved atoms too far out for this cell, and is left out. Where Ta has a partly filled d or f shell, its levels are less sure, since r²SCAN misplaces such a shell.", "These further numbers aren't settled. A state at a charge of −3 isn't counted, since a rearrangement reached the far half of the cell. If it is counted, then by r²SCAN's own states, at +1, 0, −1, −2 and −3, without the trapped one, (0/−3) lies 0.58 eV below the conduction-band bottom.", "The chemical potentials rest on energies at 0 K in r²SCAN, by our DFT code, of the elements, the host and any competing phases, each relaxed within its symmetry and searched for lower magnetic states in small cells. Those phases were picked from lists of known and predicted crystals by earlier calculations and learned potentials' estimates, so one may have been missed. Unmeasured cells that seem to be only the host with a little of the guest weren't counted.", "The potentials depend on a compound of which our lists have no measured structure. If it isn't really so stable, the defect would usually cost less."], "on HSE06": ["The defect's levels aren't settled, since at a charge of −3 a rearrangement reached the far half of the cell. Started from the same rearrangement, the perfect supercell gains nothing that matters in PBEsol, so the rearrangement is the defect's own, and reaches too far for this cell. The study goes on without counting those runs of the defect, so none of the numbers below is settled.", "Our DFT code then relaxed the perfect cell and eight of the defect's structures in HSE06, on the same lattice. The perfect cell's atoms moved by up to 0.02 Å, which gained 0.02 eV, and the defect's structures were given the same moves beforehand. The valence-band top and the gap of 5.71 eV are HSE06's by our DFT code for the crystal's own cell, whose atoms were relaxed likewise, but on a k-mesh and with its symmetry kept. That hardly changed the gap.", "At each structure's end our DFT code searched for a lower electronic state, with the net spin free. The atoms were held in that search, so it can miss a state that is lower only once they have moved. For the states that count it found none more than 0.03 eV lower.", "As the Fermi level rises through the gap, the defect's charge goes from +1 to 0, then −2, then −3. (+1/0) lies 4.94 eV above the valence-band top and 0.77 eV below the conduction-band bottom. (0/−2) lies 5.25 eV above the valence-band top and 0.46 eV below the conduction-band bottom. It takes more than one electron at once (negative U), and there the charge −1 lies 0.11 eV higher. (−2/−3) lies 5.50 eV above the valence-band top and 0.21 eV below the conduction-band bottom.", "Counting from the valence-band top, the study from r²SCAN's energies, in the same gap, has (+1/0) at 4.70 eV; (0/−2) unsettled at 5.32 eV. That study's energy at a charge of 0 isn't plain r²SCAN's, whose self-interaction tends to spread a carrier. The trapped electron's energy is taken from its orbital, as calculated in the same structure without that carrier.", "At a charge of +1, it has 8 O at 1.93 to 2.42 Å, where Zr had 8 O at 2.07 to 2.41 Å. At a charge of 0, with one unpaired electron and 75% of the atoms' spin on one Ta, it has 8 O at 2.01 to 2.46 Å, where Zr had 8 O at 2.07 to 2.41 Å. At a charge of −2, with one unpaired electron and 71% of the atoms' spin on one Ta, it has 7 O at 2.06 to 2.37 Å, where Zr had 8 O at 2.07 to 2.41 Å (of which 1 O is now 3.24 Å away), and lies 0.3 Å off the site. At a charge of −3, it has 6 O at 2.05 to 2.39 Å, where Zr had 8 O at 2.07 to 2.41 Å (of which 2 O are now 2.80 to 3.02 Å away), and lies 0.5 Å off the site.", "The defect's own relaxation in HSE06 gained 0.01 eV at +1, 0.02 eV at 0, 0.27 eV at −1, 0.07 eV at −2 and 1.29 eV at −3. With self-interaction taken out, the study in r²SCAN traps an electron 1.01 eV from the conduction-band bottom, at a charge of 0. Methods can differ by half an eV or more on such a carrier, even on one structure.", "At a charge of 0 the defect can capture a hole from the valence-band top, which frees 4.94 eV. Its luminescence isn't settled, since its levels aren't, so these numbers are only for information. The atoms then move, by 1.6 amu^½ Å in mass-weighted distance, and give 0.99 eV to phonons, so the emission peaks at 3.95 eV. Of that relaxation, 0.43 eV is the correction for the cell's size, mostly for the ions' polarisation beyond it. The motion and its forces are only those within the cell. By the forces that set off that motion, the phonons' mean energy is 78 meV, and so the Huang–Rhys factor is 13. That makes the band 0.65 eV wide at half its height in the cold, and 0.68 eV at 300 K. The two states' parabolas cross 4.0 eV up, which is the classical barrier to capture without light. Any error in HSE06's gap passes into these energies.", "At a charge of −2 and −3 at least one starting structure didn't settle, or moved atoms too far out for this cell, and is left out. Where Ta has a partly filled d or f shell, its levels are less sure, since its starting structures and spins come from semilocal functionals, and a hybrid too can misplace such a shell. That near the conduction-band bottom, and at so high a charge, (−2/−3) may not lie in the gap at all, given the error of the correction for the cell's size.", "These further numbers aren't settled. Another state at a charge of −3 isn't counted, since a rearrangement reached the far half of the cell before the hybrid's own relaxation. If it is counted, then by HSE06's own states, at +1, 0, −1, −2 and −3, (−2/−3) lies 0.46 eV below the conduction-band bottom."], "on DD-RSH-CAM": ["The defect's levels aren't settled, since at a charge of −3 a rearrangement reached the far half of the cell. Started from the same rearrangement, the perfect supercell gains nothing that matters in PBEsol, so the rearrangement is the defect's own, and reaches too far for this cell. The study goes on without counting those runs of the defect, so none of the numbers below is settled.", "Our DFT code then relaxed the perfect cell and eight of the defect's structures in DD-RSH-CAM, on the same lattice. The perfect cell's atoms moved by up to 0.03 Å, which gained 0.08 eV, and the defect's structures were given the same moves beforehand. The valence-band top and the gap of 6.64 eV are DD-RSH-CAM's by our DFT code for the crystal's own cell, whose atoms were relaxed likewise, but on a k-mesh and with its symmetry kept. That widened the gap by 0.03 eV. DD-RSH-CAM's share of exact exchange falls from 100% at short range to 20% at long range, which is the inverse of the crystal's electronic permittivity, and is half way between at 0.3 Å. Where a band edge is made of d levels whose shell isn't full, DD-RSH-CAM's gap can be far too wide: by 1 to 3 eV in the monoxides from MnO to NiO (Liu et al., 2020, J. Phys.: Condens. Matter 32, 015502). In our tests it is 0.7 eV too wide in TiO₂, whose shell is empty, and in LiCoO₂, whose cobalt has no moment, it is 6.5 eV where HSE06 gives 4.2.", "At each structure's end our DFT code searched for a lower electronic state, with the net spin free. The atoms were held in that search, so it can miss a state that is lower only once they have moved. For the states that count it found none more than 0.03 eV lower.", "As the Fermi level rises through the gap, the defect's charge goes from +1 to 0, then −2, then −3. (+1/0) lies 5.47 eV above the valence-band top and 1.17 eV below the conduction-band bottom. (0/−2) lies 5.89 eV above the valence-band top and 0.75 eV below the conduction-band bottom. It takes more than one electron at once, but there the charge −1 lies 0.00 eV higher, so near that a negative U isn't shown. (−2/−3) lies 6.11 eV above the valence-band top and 0.53 eV below the conduction-band bottom.", "Counting from the valence-band top, the study from r²SCAN's energies, in HSE06's gap of 5.7 eV, has (+1/0) at 4.70 eV; (0/−2) unsettled at 5.32 eV. That puts (+1/0) 1.01 eV below HSE06's conduction-band bottom. That study's energy at a charge of 0 isn't plain r²SCAN's, whose self-interaction tends to spread a carrier. The trapped electron's energy is taken from its orbital, as calculated in the same structure without that carrier.", "At a charge of +1, it has 8 O at 1.93 to 2.43 Å, where Zr had 8 O at 2.06 to 2.42 Å. At a charge of 0, with one unpaired electron and 76% of the atoms' spin on one Ta, it has 8 O at 2.01 to 2.51 Å, where Zr had 8 O at 2.06 to 2.42 Å. At a charge of −2, with one unpaired electron and 72% of the atoms' spin on one Ta, it has 7 O at 2.06 to 2.40 Å, where Zr had 8 O at 2.06 to 2.42 Å (of which 1 O is now 3.21 Å away), and lies 0.3 Å off the site. At a charge of −3, it has 6 O at 2.05 to 2.44 Å, where Zr had 8 O at 2.06 to 2.42 Å (of which 2 O are now 2.86 to 3.05 Å away), and lies 0.6 Å off the site.", "The defect's own relaxation in DD-RSH-CAM gained 0.01 eV at +1, 0.01 eV at 0, 0.36 eV at −1, 0.16 eV at −2 and 1.46 eV at −3. With self-interaction taken out, the study in r²SCAN traps an electron 1.01 eV from the conduction-band bottom, at a charge of 0. Methods can differ by half an eV or more on such a carrier, even on one structure.", "At a charge of 0 the defect can capture a hole from the valence-band top, which frees 5.47 eV. Its luminescence isn't settled, since its levels aren't, so these numbers are only for information. The atoms then move, by 1.8 amu^½ Å in mass-weighted distance, and give 1.12 eV to phonons, so the emission peaks at 4.35 eV. Of that relaxation, 0.44 eV is the correction for the cell's size, mostly for the ions' polarisation beyond it. The motion and its forces are only those within the cell. By the forces that set off that motion, the phonons' mean energy is 79 meV, and so the Huang–Rhys factor is 14. That makes the band 0.70 eV wide at half its height in the cold, and 0.73 eV at 300 K. The two states' parabolas cross 4.2 eV up, which is the classical barrier to capture without light. Any error in DD-RSH-CAM's gap passes into these energies.", "At a charge of −2 and −3 at least one starting structure didn't settle, or moved atoms too far out for this cell, and is left out. Where Ta has a partly filled d or f shell, its levels are less sure, since its starting structures and spins come from semilocal functionals, and a hybrid too can misplace such a shell.", "These further numbers aren't settled. Another state at a charge of −3 isn't counted, since a rearrangement reached the far half of the cell before the hybrid's own relaxation. If it is counted, then by DD-RSH-CAM's own states, at +1, 0, −1, −2 and −3, (−2/−3) lies 0.58 eV below the conduction-band bottom."]}, "run_times": ["HSE06 single point, with a search for lower states, in our DFT code, 2 runs (60 atoms): 186 to 344 s each on 8 vCPUs (AMD EPYC, Intel Xeon).", "HSE06 relaxation, with a search for lower states, in our DFT code, 10 runs (60 atoms): 112 to 1,741 s each on 8 vCPUs (AMD EPYC, Intel Xeon).", "HSE06 band edges of the host in our DFT code (6 atoms): 7 s on 16 vCPUs (AMD EPYC).", "HSE06 relaxation of the host's own cell in our DFT code (6 atoms): 18 s on 8 vCPUs (AMD EPYC).", "HSE06 band edges of the host in our DFT code (6 atoms): 16 s on 8 vCPUs (AMD EPYC).", "DD-RSH-CAM single point, with a search for lower states, in our DFT code, 2 runs (60 atoms): 260 to 276 s each on 8 vCPUs (AMD EPYC, Intel Xeon).", "DD-RSH-CAM relaxation, with a search for lower states, in our DFT code, 10 runs (60 atoms): 160 to 2,646 s each on 8 vCPUs (AMD EPYC, Intel Xeon).", "DD-RSH-CAM band edges of the host in our DFT code (6 atoms): 8 s on 16 vCPUs (AMD EPYC).", "DD-RSH-CAM relaxation of the host's own cell in our DFT code (6 atoms): 31 s on 8 vCPUs (Intel Xeon).", "DD-RSH-CAM band edges of the host in our DFT code (6 atoms): 13 s on 8 vCPUs (AMD EPYC)."]}